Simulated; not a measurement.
{"formula": "NaCa2IO6", "space_group": "P2_1/c", "property": "refractive index and optical absorption", "method": {"name": "r²SCAN by independent particles, moved to HSE06's gap, without excitons, local fields, phonons or spin–orbit coupling", "program": "dft", "known_error": "In our tests on 54 crystals with direct gaps over 1.2 eV, it missed the refractive index measured below the gap by 3% on average, while Abbe numbers were about a quarter too high, and absorption near the edge was often only half the measured."}, "notes": ["If p, d or f levels of I form a band edge, spin–orbit coupling mixes them, which can brighten a weak or forbidden transition, though not one that parity forbids.", "The remaining notes are on the crystal's structure and ground state.", "The gap in r²SCAN is typically 20 to 30% too narrow, by our tests."], "structure": {"cell": {"a": 5.517, "b": 5.797, "c": 9.566, "beta": 124.07}, "sites": [["Na", "2a", 0, 0, 0], ["Ca", "4e", 0.2246, 0.0593, 0.7436], ["I", "2d", 0.5, 0, 0.5], ["O", "4e", 0.1769, 0.1749, 0.4543], ["O", "4e", 0.2636, 0.7333, 0.4276], ["O", "4e", 0.3933, 0.0565, 0.2789]], "relaxed_in": "r²SCAN", "starting_structure": "a calculated one from the Materials Project"}, "values": {"refractive_index_at_long_wavelengths": 1.78, "electronic_permittivity": 3.16, "refractive_index_at_589_nm": 1.8, "refractive_index_at_589_nm_by_polarisation": {"at 15° from c": 1.79, "along b": 1.8, "at 19° from a": 1.81}, "birefringence_at_long_wavelengths": 0.018, "birefringence_at_589_nm": 0.018, "abbe_number": 49, "onset_of_direct_absorption_at_1_per_μm_eV": 5.38, "onset_above_band_gap_eV": 0.48, "onset_of_direct_absorption_at_10_per_μm_eV": 5.84, "direct_absorption_at_589_nm_per_μm": 0, "efficiency_of_an_ideal_solar_cell_0.5_μm_thick_by_direct_absorption_percent": 0.0}, "ground_state": {"method": "r²SCAN", "program": "dft", "energy_above_hull_meV_per_atom": 0, "magnetic_order": "none"}, "notes_on_the_results": {"notes": ["Every transition is moved up by 1.18 eV, which makes the least direct gap 5.03 eV, as in HSE06. The band gap in HSE06 is 4.89 eV, and without phonons nothing is absorbed between the two.", "The transition across r²SCAN's least direct gap, at Γ, is forbidden or nearly so: its Kane energy 2|p|²/m is under 0.01 eV. The first transition at that point whose mean Kane energy is 1 eV or more lies 0.58 eV higher.", "Direct absorption that is under 1 per μm, but can still matter in a thick piece, begins at the least direct gap of 5.03 eV.", "The polarisations' onsets lie close together: their spread, from where one reaches 1 per μm to where all do, is 0.08 eV.", "Up to 12 eV, the mean ε₂, smoothed, has peaks of 2.0 at 6.6 eV, 3.1 at 8.9 eV and 8.8 at 11.2 eV.", "The onsets share the error of HSE06's gap. In our tests on crystals other than halides to which it gave 4 to 6 eV, HSE06 missed 14 measured band gaps by 0.4 eV on average, nearly always too narrow, and 28 edges of absorption by as much, either way."]}, "run_times": {"this_property": ["HSE06 single point with band energies (20 atoms, 24 k-points, bands at 6 k-points): 19 s on 16 vCPUs (AMD EPYC).", "r²SCAN single point with independent-particle optics, 2 runs (20 atoms, 72 k-points): 52 s (1 k-point for the optics, 54 empty bands) and 14 min (77 empty bands) on 4 vCPUs (AMD EPYC).", "Together these used 65 vCPU-minutes."]}}